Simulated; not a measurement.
{"formula": "Sr3ZnNb2O9", "space_group": "P-3m1", "property": "surface energy and band edges", "of": {"face": "(0 1 -1 1)", "terminations": ["Sr3O3, with ZnNb2O6 at 2.01 Å beneath it as cut", "ZnNb2O6, with Sr3O3 at 2.01 Å beneath it as cut"]}, "method": {"name": "r²SCAN on a slab, with HSE06 for the band edges that are marked so", "program": "dft", "known_error": "In our tests on ten faces, ionisation energies were on average 0.4 eV off in HSE06 and 0.8 in r²SCAN, and up to 1.1 and 1.7 too low (MgO), and seven faces' affinities 0.3 and 0.4 eV off on average, and up to 0.9 and 1.2; the surface energy is untested."}, "notes": ["The band edges are the crystal's own, and leave out the face's states in the gap, which either side may hold.", "The cut breaks 24.8 Sr–O (2.82 to 2.85 Å), 4.1 Nb–O (1.91 to 2.06 Å) and 2.1 Zn–O (2.06 Å) bonds per nm², for the two new faces together.", "The slab's two sides differ, so its energy and stress are their means, and any pair of numbers is in the order of the terminations.", "The slab is bare and stoichiometric. A learned potential (PET-OMat) chose its cut and starting positions, from which r²SCAN relaxed it, with its middle held. A reconstruction may have been missed.", "The remaining notes are on the crystal's structure and ground state.", "In a wide-gap oxide of Ti, V, Nb, Ta, Mo or W, the gap in r²SCAN is typically 0 to 15% below the measured edge of absorption, by our tests."], "caution": "Some of these results are doubtful; see the notes after them.", "values": {"mean_surface_energy_J_per_m2": 1.19, "ionisation_energy_eV": [4.49, 6.22], "electron_affinity_eV": [1.22, 2.95], "ionisation_energy_hse06_eV": [5.26, 6.93], "electron_affinity_hse06_eV": [0.91, 2.58], "filled_surface_states_above_valence_top_eV": 0.57, "mean_tensile_surface_stress_averaged_over_directions_N_per_m": 1.5, "outer_atoms_move_out_from_slab_middle_A": [{"O": 0.01, "Sr": -0.25}, {"Nb": -0.11, "O": {"least": -0.11, "greatest": 0.04}, "Zn": -0.03}]}, "structure": {"cell": {"a": 5.671, "c": 6.971}, "sites": [["Sr", "1a", 0, 0, 0], ["Sr", "2d", "1/3", "2/3", 0.3349], ["Zn", "1b", 0, 0, 0.5], ["Nb", "2d", "1/3", "2/3", 0.8208], ["O", "3e", 0.5, 0, 0], ["O", "6i", 0.1697, 0.8303, 0.6733]], "relaxed_in": "r²SCAN", "starting_structure": "a calculated one from the Materials Project", "slab": {"atoms": 75, "thickness_A": 20.1, "surface_cell": {"a": 5.67, "b": 8.99, "gamma": 108.4}}}, "ground_state": {"method": "r²SCAN", "program": "dft", "energy_above_hull_meV_per_atom": 0, "magnetic_order": "none"}, "notes_on_the_results": {"notes": ["The surface stress isn't converged with thickness: a thinner slab gives 1.7 N/m.", "Another cut of this face gives 1.06 J/m², as the mean of its two sides."]}, "run_times": {"this_property": ["The learned potential PET-OMat, first guess at the structure, which DFT may not use (15 atoms): 10 s on 4 vCPUs (Intel Xeon).", "The learned potential PET-OMat, screening and relaxations of candidate slabs, 4 runs (at most 128 atoms): from 2.1 min (1 face) to 14 min (13 faces) on 16 vCPUs, summing to 24 min.", "r²SCAN single point, 19 runs (cell with vacuum): from 20 s (60 atoms, 4 k-points) to 3.5 min (150 atoms, 8 k-points) on 16 vCPUs, summing to 23 min.", "r²SCAN single point, 3 runs: from 37 s (15 atoms, 90 k-points) to 52 s (30 atoms, 36 k-points) on 4 vCPUs (Intel Xeon), summing to 2.2 min.", "r²SCAN relaxation in a fixed cell, 10 runs (cell with vacuum): from 41 s (45 atoms, 9 k-points, 6 steps) to 4.9 min (150 atoms, 3 k-points, 12 steps) on 16 vCPUs, summing to 18 min.", "r²SCAN single point with band energies, 5 runs (cell with vacuum): from 3.4 min (75 atoms, 16 k-points, bands at 26 k-points) to 15 min (150 atoms, 6 k-points, bands at 17 k-points) on 16 vCPUs, summing to 30 min.", "r²SCAN single point with band energies (15 atoms, 36 k-points, bands at 1 k-point): 8 s on 4 vCPUs (Intel Xeon).", "HSE06 single point with band energies (15 atoms, 36 k-points, bands at 4 k-points): 25 s on 16 vCPUs (Intel Xeon).", "HSE06 single point, 5 runs (cell with vacuum): from 1.9 min (45 atoms, 9 k-points) to 5.9 min (90 atoms, 4 k-points) on 16 vCPUs (Intel Xeon), summing to 19 min.", "r²SCAN single point (15 atoms, 96 k-points): 22 s on 4 vCPUs (Intel Xeon Platinum 8259CL).", "Together these used 31 vCPU-hours.", "These runs were for 5 cuts of its faces together."]}}